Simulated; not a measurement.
{"formula": "Ba2InTaO6", "space_group": "Fm-3m", "property": "point defect", "of": {"defect": "W on Ta's site"}, "method": {"name": "r²SCAN supercell at one k-point, searched from several starting structures in PBEsol, relaxed in VASP, given its energies by single points in our DFT code, corrected for its size, and set against HSE06's band edges", "program": "VASP 6.6.1 for the supercells' structures, with our DFT code for their energies, our DFT code for the band edges and the permittivity, and pydefect 0.10.1 for the correction", "known_error": "Twenty donors' levels were 0.15 eV from measured ones on average, but the seven deeper than 0.1 eV were 0.4 off and the worst 1.4; formation energies were 0.5 eV off for Schottky and Frenkel pairs, nearly all in halides, and a like calculation of neutral oxygen vacancies was 0.8 eV off. All those tests but the oxygen vacancies' had VASP's energies for the supercells, and not our DFT code's. The cells weren't relaxed again in our DFT code, which would usually change the energies only slightly. A capture's relaxation and emission peak are more sensitive to that."}, "notes": ["Where W has a partly filled d or f shell, its levels are less sure, since r²SCAN misplaces such a shell.", "Each charge's spin was chosen at a k-point that splits degenerate levels, and in PBEsol unless another came close there, so a higher one may be the true one. Only the nearest neighbours are listed, so longer bonds may be left out. In such a compound of Ta, HSE06's gap may be too wide as well as too narrow, and the levels' depths err with it. The edges' error also passes into the formation energies of charged states, and of those with a shallow or localised carrier.", "Spin–orbit coupling is left out, though it is strong in the 5d shell of W, so any level or spin that involves that shell is less sure.", "The remaining notes are on the crystal's structure and ground state.", "In a wide-gap oxide of Ti, V, Nb, Ta, Mo or W, the gap in r²SCAN is typically 0 to 15% below the measured edge of absorption, by our tests."], "caution": "Some of these results are doubtful; see the notes after them.", "structure": {"cell": {"a": 8.305}, "sites": [["Ba", "8c", 0.25, 0.25, 0.25], ["In", "4a", 0, 0, 0], ["Ta", "4b", 0.5, 0.5, 0.5], ["O", "24e", 0.2604, 0, 0]], "relaxed_in": "r²SCAN", "starting_structure": "a calculated one from the Materials Project"}, "values": {"host_band_gap_eV": 5.88, "stable_charges": [1, 0, -1], "further_charges_may_be_stable": true, "transition_levels": [{"charges": "+1/0", "above_valence_band_eV": 4.12, "below_conduction_band_eV": 1.76}, {"charges": "0/-1", "above_valence_band_eV": 4.6, "below_conduction_band_eV": 1.28}], "formation_energy_with_fermi_level_at_valence_band_top_eV": {"+1": -3.36, "0": 0.75, "-1": 5.35}, "formation_energy_with_fermi_level_in_mid_gap_eV": -0.42, "growth_for_these_energies": {"favours_the_defect": "most", "chemical_potentials_from_elements_at_0_K_eV": {"W": -1.62, "Ta": -4.73}, "in_equilibrium_with": ["elemental In", "solid Ba₃W₂O₉ from the Materials Project", "solid Ba₃In₂WO₉ from the Materials Project"]}, "unpaired_electrons": {"+1": 0, "0": 1, "-1": 2}, "capture_of_a_carrier": {"charge_before": 0, "captures": "hole", "zero_phonon_line_eV": 4.12, "relaxation_energy_eV": 0.88, "mean_phonon_energy_meV": 83, "huang_rhys_factor": 10.5, "classical_barrier_to_nonradiative_capture_eV": 3.0, "emission_peak_if_radiative_eV": 3.24, "emission_width_at_300_K_eV": 0.66}}, "ground_state": {"method": "r²SCAN", "program": "our DFT code", "energy_above_hull_meV_per_atom": 0, "magnetic_order": "none"}, "notes_on_the_results": {"notes": ["Charges from +1 to −3 were calculated, in a supercell of 60 atoms whose images lie 10.2 Å apart. There, at one mean-value k-point, away from Γ, VASP relaxed 19 defect structures with PBEsol, and then, with r²SCAN, the best at each charge that the defect held. A relaxation stops, often at its first step in the second functional, once it is predicted to gain under 4 meV more in the first or 8 meV in the second, and that gain is counted. One that runs out of steps may have up to 50 meV left. The size correction (after Kumagai and Oba) uses a static permittivity of 26.", "Aligned by the mean electrostatic potential, HSE06's valence-band top lies 0.76 eV below r²SCAN's, and its conduction-band bottom 0.33 eV above r²SCAN's, whose gap is 4.79 eV with the supercell's settings. These values leave out spin–orbit coupling, which narrows the ground state's gap by 0.05 eV. Unless it is said below, a deep level stays put while those edges move, so its depth changes by that edge's shift.", "The formation energies and levels are from single points in our DFT code with r²SCAN, at the same k-point, on the structures that VASP relaxed: the perfect cell's and the defect's at charges of +1, 0, −1, −2 and −3. The elements' energies are our DFT code's too, as the chemical potentials are. The structures, the spins, the orbitals that decide which states count and the relaxation that follows a capture are VASP's. So are r²SCAN's own gap and band edges above, and the energy by which the perfect crystal traps a carrier, which therefore compares only roughly with the energies here.", "At a charge of +1, it has 6 O at 1.93 Å, where Ta had 6 O at 1.99 Å. At a charge of 0, with one unpaired electron and 80% of the atoms' spin on one W, it has 6 O at 1.93 to 2.00 Å, where Ta had 6 O at 1.99 Å. At a charge of −1, with two unpaired electrons and 87% of the atoms' spin on one W, it has 6 O at 2.02 to 2.08 Å, where Ta had 6 O at 1.99 Å. At a charge of −3, it has 6 O at 1.81 to 2.15 Å, where Ta had 6 O at 1.99 Å.", "At a charge of 0 the defect can capture a hole from the valence-band top, which frees 4.12 eV. The atoms then move, by 1.9 amu^½ Å in mass-weighted distance, and give 0.88 eV to phonons, so the emission peaks at 3.24 eV. Of that relaxation, 0.38 eV is the correction for the cell's size, mostly for the ions' polarisation beyond it. The motion and its forces are only those within the cell. By the forces that set off that motion, the phonons' mean energy is 83 meV, and so the Huang–Rhys factor is 11. That makes the band 0.64 eV wide at half its height in the cold, and 0.66 eV at 300 K. The two states' parabolas cross 3.0 eV up, which is the classical barrier to capture without light. Any error in HSE06's gap passes into these energies. Stiff modes rule the phonons' mean energy, so the Huang–Rhys factor is a lower bound. This isn't the light of a transition within W's own d or f shells, which wasn't calculated. The hole is taken from its band's edge, though by this method it first traps itself in this crystal, by 0.40 eV, which would lower the zero-phonon line by as much. In our tests in GaN, this method's emission peaks were 0.15 to 0.9 eV too low.", "At a charge of −3, but for the move of the conduction-band bottom to HSE06's, electrons are bound hardly more deeply than in the perfect crystal, if at all, and may lie on the host. So that charge isn't counted. Whether a charge more negative than −1 is stable isn't known, since that turns on an energy that this method can't give.", "These numbers aren't settled, and are only for information. With the Fermi level at the valence-band top, the formation energy came out at 11.07 eV at a charge of −2 and 16.73 eV at −3. Counted from the valence-band top, the runs put the level (−1/−3) at 5.69 eV.", "O₂ is taken as no richer than at 1000 K and 1 bar, and all else is at 0 K. With the Fermi level less than 3.36 eV above the valence-band top, or less than 0.53 eV below the conduction-band bottom, its energy is below zero, so it would form until it had pushed the Fermi level back."]}, "run_times": {"this_property": ["Our DFT code, HSE06 single point with band energies (10 atoms, 4×4×4 k-mesh, bands at 1 k-point): 33 s on 16 vCPUs (Intel Xeon).", "Our DFT code, r²SCAN single point with band energies (10 atoms, 5×5×5 k-mesh, bands at 4 k-points): 6 s on 4 vCPUs (Intel Xeon).", "Our DFT code, r²SCAN DFPT Γ-point phonons, permittivity and Born charges with their ground state (10 atoms, 4×4×4 k-mesh, further k-points of its own for the field's response): 30 s on 4 vCPUs (AMD EPYC).", "pydefect, finite-size charge corrections, 23 runs: 1 to 4 s each on 4 vCPUs, summing to 54 s.", "Our DFT code, r²SCAN single point, 6 runs (60 atoms, 1 k-point): from 24 s (charged cell) to 86 s (spin-polarised, charged cell) on 4 vCPUs (Intel Xeon), summing to 5.5 min.", "Its runs, timed or not, include those on the perfect crystal, and any on an element, but not those behind its hull of competing phases."]}}